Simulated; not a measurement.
{"formula": "Rb2Fe2O(AsO4)2", "space_group": "Pnma", "property": "orbital make-up of the electronic states", "method": {"name": "r²SCAN+U (U = 2.5 eV on Fe), with Löwdin's projections of the states", "program": "our DFT code", "known_error": "In our tests on eleven compounds of Cr to Ni, VASP's U, which acts on other orbitals than our DFT code's, gave the d states 1 to 9 points more of the valence edge, in one made the lowest empty state another band's, and moved the d states' centre up by up to 0.4 eV and the anion's p down by up to 0.6 in the five where those were compared, while another choice of orbitals often changes a share by 10 to 60% of itself."}, "notes": ["Our DFT code projects the states on free atoms' orbitals, made orthogonal by Löwdin's method, and our own script averages over energy, so counts and shares are approximate.", "A shell's centre is the mean energy of the middle 80% of its filled states, over all its element's atoms, and its marks are the means around their 10% and 90% points. Its count includes its share of the bonds, so a formally empty shell has one too.", "What a shell has below the lowest energy that is counted, as in the 2s bands of N, O and F, is left out, so its count can be short.", "Energies are from the valence-band top, and states are counted down to −12 eV, or −17 for Rb 4p and As 4s. A shell may have gaps between its marks, so its centre is a mean and needn't be a level. Weight in a distant band can pull a mark far out, and the centre too.", "The U lowers the filled states of the shell that it acts on and raises the empty ones, so these figures depend on its size.", "The shares of the highest filled and the lowest empty state are means over any states that are degenerate with them. Those within 0.3 eV can differ, since a flatter band nearby can outweigh that state.", "The rest of the states lies in shells that aren't named, such as most elements' outer s, or in no orbital, as between the atoms. Most metals' empty p shells aren't projected on, so their neighbours' counts and shares take in part of that weight.", "These states are calculated without spin–orbit coupling, which would split Rb 4p.", "The remaining notes are on the crystal's structure and ground state.", "A non-collinear magnetic order, of which none was calculated, may be lower.", "In our tests on oxides, the gap in r²SCAN with a U missed measured ones by 0.5 eV on average, and was about as often too wide as too narrow.", "r²SCAN+U can choose the wrong magnetic order, or give one to a crystal that really has none."], "structure": {"cell": {"a": 8.579, "b": 5.809, "c": 18.63}, "sites": [["Rb", "4c", -0.036, 0.25, 0.2309], ["Rb", "4c", 0.3936, 0.25, 0.8642], ["Fe", "4a", 0, 0, 0], ["Fe", "4c", 0.2844, 0.25, 0.0658], ["As", "4c", 0.176, 0.25, 0.444], ["As", "4c", 0.3204, 0.25, 0.6429], ["O", "4c", 0.0605, 0.25, 0.0626], ["O", "4c", 0.1832, 0.25, 0.355], ["O", "4c", 0.415, 0.25, 0.7199], ["O", "4c", 0.4596, 0.25, 0.5755], ["O", "4c", 0.4916, 0.25, 0.0253], ["O", "8d", 0.2036, 0.0125, 0.6342], ["O", "8d", 0.2327, 0.5104, 0.978]], "relaxed_in": "r²SCAN+U (U = 2.5 eV on Fe)", "starting_structure": "a calculated one from the Materials Project"}, "values": {"filled_shells": {"Rb 4p": {"electrons_per_atom": 6.0, "centre_eV": -9.13, "lower_mark_eV": -9.5, "upper_mark_eV": -8.8}, "Fe 3d": {"electrons_per_atom": 5.6, "centre_eV": -6.06, "lower_mark_eV": -7.5, "upper_mark_eV": -2.2}, "As 4s": {"electrons_per_atom": 0.5, "centre_eV": -9.06, "lower_mark_eV": -9.6, "upper_mark_eV": -6.3}, "As 4p": {"electrons_per_atom": 1.2, "centre_eV": -5.1, "lower_mark_eV": -7.3, "upper_mark_eV": -2.7}, "O 2p": {"electrons_per_atom": 5.1, "centre_eV": -2.91, "lower_mark_eV": -6.6, "upper_mark_eV": -1.1}}, "shares_within_0.3_eV_of_the_valence_band_top_percent": {"O 2p": 74, "Fe 3d": 23, "the rest": 3}, "shares_within_0.3_eV_of_the_conduction_band_bottom_percent": {"Fe 3d": 90, "O 2p": 7, "As 4s": 1, "As 4p": 1, "the rest": 2}, "shares_of_the_highest_filled_state_percent": {"O 2p": 76, "Fe 3d": 22, "the rest": 3}, "shares_of_the_lowest_empty_state_percent": {"Fe 3d": 91, "O 2p": 5, "As 4s": 1, "the rest": 3}}, "ground_state": {"method": "r²SCAN+U", "program": "our DFT code", "energy_above_hull_meV_per_atom": 0, "magnetic_order": "antiferromagnetic"}, "notes_on_the_results": {"notes": ["The highest energy at which Rb 4p holds most of the states is −8.69 eV, and the next band begins 0.95 eV above that."]}, "run_times": {"this_property": ["Our DFT code, r²SCAN+U single point with density of states (60 atoms, 45 k-points, 210-point k-mesh for the density of states, spin-polarised): 12 min on 16 vCPUs (Intel Xeon)."]}}